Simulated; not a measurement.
{"formula": "Mg2InAlF8", "space_group": "C2/m", "property": "electric field gradients and quadrupole couplings", "method": {"name": "r²SCAN", "program": "dft", "known_error": "In our tests on 74 crystals, 83 quadrupole couplings of various elements lay typically 10% from the measured ones, and within 25% four times in five, though small ones can be far off."}, "notes": ["The gradients are for atoms at rest. Vzz is the tensor's principal value of largest size. A coupling is the size of eQVzz/h, for the isotope's tabulated quadrupole moment Q (Stone, IAEA, INDC(NDS)-0833, 2021). A site's number counts its element's sites in the structure's order.", "Spin–orbit coupling is left out, which can move the gradients at and beside In. In our tests it moved some heavy elements' by next to nothing, and Bi's in Bi₂Se₃ by over half.", "The remaining notes are on the crystal's structure and ground state.", "The gap of a halide in r²SCAN is typically 25 to 35% too narrow, by our tests."], "values": {"sites": {"Mg": {"Vzz_1e21_V_per_m2": -1.33, "asymmetry": 0.15, "isotope": "25Mg", "quadrupole_coupling_size_MHz": 6.38, "highest_NQR_line_MHz": 1.91}, "In": {"Vzz_1e21_V_per_m2": -5.28, "asymmetry": 0.07, "isotope": "115In", "quadrupole_coupling_size_MHz": 98.5, "highest_NQR_line_MHz": 16.4}, "Al": {"Vzz_1e21_V_per_m2": -1.51, "asymmetry": 0.29, "Vzz_axis": "towards a neighbouring F", "isotope": "27Al", "quadrupole_coupling_size_MHz": 5.36, "highest_NQR_line_MHz": 1.58}, "F1": {"Vzz_1e21_V_per_m2": 8.34, "asymmetry": 0.32}, "F2": {"Vzz_1e21_V_per_m2": 2.78, "asymmetry": 0.18}, "F3": {"Vzz_1e21_V_per_m2": 8.28, "asymmetry": 0.39}}}, "structure": {"cell": {"a": 7.945, "b": 6.017, "c": 7.184, "beta": 107.89}, "sites": [["Mg", "4i", 0.4496, 0, 0.7713], ["In", "2a", 0, 0, 0], ["Al", "2c", 0, 0, 0.5], ["F", "4i", 0.2336, 0, 0.5572], ["F", "4i", 0.3432, 0, 0.9851], ["F", "8j", 0.017, 0.2181, 0.6835]], "relaxed_in": "r²SCAN", "starting_structure": "a calculated one from the Alexandria database"}, "ground_state": {"method": "r²SCAN", "program": "dft", "energy_above_hull_meV_per_atom": 121, "magnetic_order": "none"}, "notes_on_the_results": {"notes": ["By Löwdin's projections, Al's p orbital along the axis of Vzz holds 0.37 electrons, and the two across it 0.37 each on average. These counts move charge from anions to cations, so they compare only between sites with like neighbours, and to about 0.03 electron. In our tests an imbalance of under 0.2 electron followed the gradient poorly."]}, "run_times": {"this_property": ["r²SCAN single point with electric field gradients (12 atoms, 240 k-points): 11 s on 4 vCPUs (AMD EPYC).", "r²SCAN single point (12 atoms, 240 k-points): 19 s on 4 vCPUs (AMD EPYC).", "Together these used 2.0 vCPU-minutes."]}}